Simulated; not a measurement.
{"material": "amorphous SiO₂/largely crystalline HfO₂ with an oxide layer of 75% Pa and 25% B", "family": "dipole layers between amorphous silica and largely crystalline hafnia", "design": {"dopant": "B", "codopant": "Pa", "share": 75}, "added_cations_1e14_per_cm2": {"B": 1.81, "Pa": 5.44}, "method": "Learned potentials made this structure. NEP89 quenched the two films, and PET-MAD relaxed them, and then, with every mass set to 25 u, melted the middle of the stack at 5000 K, held it at 3200 K for 4.5 ps, cooled it to 1400 K in 9 ps and then to 100 K, and relaxed it. r²SCAN at 500 eV (PAW, Γ point, dipole correction) then relaxed it for up to 12 steps, towards 0.12 eV/Å. Atoms tagged 0 stayed where the potentials put them, and those tagged 2 moved as one body. The undoped stacks' and crystalline oxides' values were calculated beforehand in the DFT code, with the same PAW files. A threshold shift is the vacuum step of a blank, which is the same stack with a layer of HfO₂, less this stack's.", "check_against_measurements": "This method missed its check: for six elements, differences between mean shifts were 0.32 V off, where 0.25 was allowed and predicting no change gives 0.44. That supports a large change's direction, and not its size. The other quantities are unchecked. No measured shift was compared for B. No measured shift was compared for Pa.", "limits": "There is no silicon channel, gate metal or fixed charge, and the layer was put at the interface by hand. The potentials have no explicit long-range electrostatics. PET-MAD's energies favour large dipoles more than r²SCAN's do, so it probably exaggerates differences between layers. The slab's free faces can set its gap. The melt's height is fixed by an assumed volume for each oxide, which the added thickness mostly repeats.", "note": "This is one small glass. Its step scatters from glass to glass by 0.6 to 1.2 V, depending on the layer, so only the mean of many is a prediction. A state's shares are as the DFT code divides it among the atoms, and another division would give other shares.", "zero_of_the_shifts": "The blank only adds HfO₂ to HfO₂, which should shift nothing, yet its vacuum step lies 0.26 ± 0.05 V from that of the stack with no layer, for an unknown cause. So the zero of these shifts is unsure by about that much, and those from the blank were mostly more negative than the measured ones. This layer's mean shift is negative from the blank and positive from the stack with no layer, so the calculation doesn't show which way it moves a threshold.", "threshold_shift_of_all_cells_V": {"mean": -0.244, "standard_error": 0.064, "cells": 126, "mean_from_the_stack_with_no_layer": 0.022}, "r2SCAN": {"vacuum_step_hafnia_less_silica_eV": -0.524, "slab_gap_eV": 2.668, "highest_filled_state_shares": {"O": 0.96, "Si": 0.0, "Hf": 0.04, "Pa": 0.0, "B": 0.0}, "lowest_empty_state_shares": {"O": 0.11, "Si": 0.0, "Hf": 0.01, "Pa": 0.88, "B": 0.0}, "threshold_shift_V": -1.166, "largest_force_left_eV_per_angstrom": 0.112, "dopants": {"B": {"effective_coordination_number": 2.98, "oxygen_bond_angstrom": 1.372, "share_of_its_oxygens_on_Si": 0.33, "share_of_its_oxygens_on_Hf": 0.33}, "Pa": {"effective_coordination_number": 5.86, "oxygen_bond_angstrom": 2.199, "share_of_its_oxygens_on_Si": 0.18, "share_of_its_oxygens_on_Hf": 0.61}}, "Si_O_Si_bridges": 45, "oxygens_on_one_Si": 6, "O_O_bonds": 0}, "structure_from_the_learned_potentials": {"cell_angstrom": [10.5, 10.5, 29.0], "elements": "O O O O O O O O O Si O O Si Si O Si Si Si O O O O O O O Si O O O O O Si O O O O O O O O O O Si Si Si O Si O O O Si O O O Si Si O O Si Si Si O Si O Si Si O O Si O Si Si O Hf O O O O O O O Hf Hf O O O Hf Hf O Hf O O O Hf Hf O Hf O O O Hf O O O O O O Hf O O O O Hf O O Hf O Hf Hf O O O O Hf O Hf O O O O O Hf O Hf Hf O Hf Hf O Hf O Hf O O Pa Pa Pa O B O O Pa O Pa O O O O Pa O O O O O O O B O O O", "tags": "10010001001010111010110111011000110111100011001000000010111011111011000022212112122111212112221111111212121121222111112212211211122222122122212211111111111111111111111111", "positions_angstrom": [[2.485, 2.494, 10.069], [7.977, 2.748, 6.643], [0.426, 9.484, 7.225], [2.776, 9.6, 12.416], [2.584, 2.646, 5.515], [4.185, 0.449, 5.976], [9.515, 9.741, 5.038], [1.588, 5.655, 9.626], [2.039, 4.202, 7.541], [7.746, 1.691, 7.838], [0.309, 9.796, 11.899], [6.371, 1.012, 7.381], [3.272, 1.84, 8.819], [0.568, 9.525, 5.598], [7.571, 3.634, 11.727], [5.074, 4.279, 8.88], [1.462, 5.681, 11.237], [9.56, 9.828, 8.013], [6.209, 9.694, 10.173], [1.297, 8.131, 5.101], [8.393, 6.11, 9.964], [4.097, 0.593, 9.431], [8.597, 4.931, 5.401], [8.889, 8.07, 11.668], [7.457, 2.276, 9.356], [2.46, 2.726, 11.694], [0.085, 3.268, 6.013], [8.01, 5.966, 12.694], [5.32, 3.701, 10.398], [8.351, 9.051, 7.257], [9.152, 0.88, 7.843], [5.559, 10.349, 6.634], [3.844, 2.583, 12.494], [10.403, 5.84, 11.631], [2.138, 6.81, 7.277], [1.537, 1.556, 12.366], [9.796, 9.273, 9.495], [6.2, 1.465, 11.531], [1.931, 4.268, 11.867], [9.245, 4.48, 7.985], [2.243, 1.184, 7.667], [7.773, 6.522, 7.352], [8.95, 6.446, 11.434], [3.306, 8.229, 11.708], [9.147, 3.828, 6.477], [1.614, 5.299, 5.218], [6.645, 2.781, 10.702], [8.038, 7.598, 5.016], [1.598, 0.23, 5.265], [6.657, 4.666, 8.612], [1.607, 3.85, 6.023], [4.051, 5.562, 8.535], [10.165, 6.702, 6.381], [6.602, 9.758, 5.494], [6.807, 10.479, 11.448], [1.216, 6.734, 5.942], [6.18, 0.637, 18.45], [4.53, 7.631, 12.576], [4.789, 9.634, 9.406], [2.69, 1.112, 6.098], [7.682, 4.393, 13.161], [6.403, 4.357, 14.16], [9.518, 9.483, 11.056], [3.829, 8.573, 10.187], [1.454, 10.486, 12.815], [8.066, 5.465, 8.533], [4.345, 2.956, 8.196], [8.409, 0.125, 11.226], [8.619, 6.443, 5.979], [5.19, 9.317, 7.866], [2.451, 5.576, 8.289], [8.099, 9.102, 5.645], [5.593, 3.91, 22.167], [4.124, 7.41, 23.554], [2.828, 2.163, 23.93], [1.41, 5.598, 20.369], [5.27, 9.16, 23.98], [2.902, 4.328, 17.584], [4.984, 9.799, 16.585], [8.123, 3.912, 21.977], [4.168, 5.281, 19.741], [6.71, 5.66, 22.458], [1.459, 2.163, 22.455], [1.536, 2.171, 20.313], [1.34, 6.924, 18.079], [7.084, 4.003, 18.383], [1.46, 9.162, 22.452], [0.508, 7.254, 19.799], [0.021, 2.16, 23.981], [4.853, 0.6, 19.963], [2.976, 1.556, 15.939], [2.829, 9.165, 23.927], [2.827, 5.666, 23.928], [4.123, 0.41, 23.557], [8.14, 0.839, 19.404], [0.612, 3.715, 18.316], [2.492, 3.949, 19.629], [4.117, 2.625, 19.69], [9.934, 8.641, 17.36], [9.445, 6.202, 19.057], [6.597, 0.792, 16.431], [2.873, 7.412, 21.97], [5.625, 9.226, 20.392], [5.268, 5.659, 23.98], [1.398, 9.028, 20.308], [8.078, 5.663, 23.934], [6.511, 2.027, 20.42], [5.703, 3.942, 19.861], [0.343, 3.913, 22.168], [9.665, 10.169, 19.664], [0.344, 7.412, 22.167], [0.022, 9.162, 23.98], [9.374, 7.412, 23.56], [9.169, 2.417, 19.652], [3.202, 0.085, 18.9], [3.09, 10.266, 16.898], [9.701, 7.956, 14.815], [9.154, 4.194, 18.819], [4.122, 3.909, 23.558], [8.124, 0.412, 21.975], [5.529, 2.821, 16.463], [8.08, 2.164, 23.935], [8.125, 7.411, 21.976], [6.822, 4.476, 16.335], [1.018, 0.535, 17.506], [6.711, 2.162, 22.46], [5.686, 1.0, 14.584], [8.499, 0.722, 17.354], [3.576, 6.715, 14.589], [2.873, 0.412, 21.971], [5.595, 0.412, 22.168], [9.376, 0.41, 23.558], [0.345, 0.412, 22.164], [1.459, 5.663, 22.454], [5.359, 7.266, 19.792], [5.27, 2.161, 23.984], [6.711, 9.161, 22.457], [1.017, 0.374, 19.543], [5.597, 7.411, 22.167], [9.373, 3.911, 23.561], [8.079, 9.164, 23.933], [5.978, 7.828, 16.779], [2.871, 3.912, 21.973], [0.021, 5.662, 23.982], [4.514, 2.626, 14.531], [1.461, 3.352, 16.32], [2.928, 6.537, 16.638], [6.558, 9.583, 12.749], [8.983, 2.86, 14.975], [7.816, 2.519, 15.57], [5.315, 5.781, 16.625], [7.778, 8.472, 14.043], [2.857, 3.91, 14.845], [9.728, 6.726, 16.684], [7.658, 6.587, 15.938], [5.71, 7.692, 14.597], [2.19, 7.05, 11.684], [1.105, 10.379, 14.388], [10.04, 10.315, 15.926], [0.994, 5.536, 15.888], [7.347, 9.284, 16.023], [6.81, 7.594, 18.522], [10.207, 2.317, 15.355], [8.824, 10.382, 14.254], [2.32, 8.575, 16.249], [8.989, 3.833, 13.972], [4.571, 7.333, 13.917], [8.987, 4.581, 16.847], [6.567, 5.705, 20.414], [4.246, 7.649, 18.084]]}, "structure_after_r2SCAN": {"cell_angstrom": [10.5, 10.5, 29.0], "elements": "O O O O O O O O O Si O O Si Si O Si Si Si O O O O O O O Si O O O O O Si O O O O O O O O O O Si Si Si O Si O O O Si O O O Si Si O O Si Si Si O Si O Si Si O O Si O Si Si O Hf O O O O O O O Hf Hf O O O Hf Hf O Hf O O O Hf Hf O Hf O O O Hf O O O O O O Hf O O O O Hf O O Hf O Hf Hf O O O O Hf O Hf O O O O O Hf O Hf Hf O Hf Hf O Hf O Hf O O Pa Pa Pa O B O O Pa O Pa O O O O Pa O O O O O O O B O O O", "tags": "10010001001010111010110111011000110111100011001000000010111011111011000022212112122111212112221111111212121121222111112212211211122222122122212211111111111111111111111111", "positions_angstrom": [[2.504, 2.556, 10.026], [7.977, 2.748, 6.643], [0.426, 9.484, 7.225], [2.82, 9.642, 12.347], [2.584, 2.646, 5.515], [4.185, 0.449, 5.976], [9.515, 9.741, 5.038], [1.6, 5.684, 9.626], [2.039, 4.202, 7.541], [7.746, 1.691, 7.838], [0.343, 9.79, 11.892], [6.371, 1.012, 7.381], [3.285, 1.86, 8.8], [0.568, 9.525, 5.598], [7.624, 3.683, 11.644], [5.074, 4.284, 8.87], [1.502, 5.714, 11.234], [9.56, 9.828, 8.013], [6.211, 9.746, 10.178], [1.297, 8.131, 5.101], [8.412, 6.145, 9.945], [4.107, 0.62, 9.422], [8.597, 4.931, 5.401], [8.909, 8.113, 11.647], [7.455, 2.285, 9.34], [2.468, 2.75, 11.652], [0.085, 3.268, 6.013], [8.072, 5.99, 12.662], [5.317, 3.711, 10.39], [8.351, 9.051, 7.257], [9.152, 0.88, 7.843], [5.559, 10.349, 6.634], [3.842, 2.578, 12.461], [10.446, 5.92, 11.613], [2.138, 6.81, 7.277], [1.511, 1.57, 12.253], [9.828, 9.266, 9.486], [6.24, 1.507, 11.54], [1.94, 4.29, 11.852], [9.245, 4.48, 7.985], [2.243, 1.184, 7.667], [7.773, 6.522, 7.352], [8.986, 6.492, 11.399], [3.356, 8.259, 11.673], [9.147, 3.828, 6.477], [1.614, 5.299, 5.218], [6.657, 2.806, 10.677], [8.038, 7.598, 5.016], [1.598, 0.23, 5.265], [6.657, 4.666, 8.612], [1.607, 3.85, 6.023], [4.051, 5.562, 8.535], [10.165, 6.702, 6.381], [6.602, 9.758, 5.494], [6.851, 10.522, 11.441], [1.216, 6.734, 5.942], [6.299, 0.69, 18.341], [4.639, 7.727, 12.501], [4.8, 9.662, 9.399], [2.69, 1.112, 6.098], [7.763, 4.406, 13.09], [6.486, 4.375, 14.08], [9.548, 9.521, 11.039], [3.838, 8.582, 10.141], [1.501, 10.519, 12.766], [8.066, 5.465, 8.533], [4.362, 2.962, 8.169], [8.45, 0.174, 11.169], [8.619, 6.443, 5.979], [5.19, 9.317, 7.866], [2.451, 5.576, 8.289], [8.099, 9.102, 5.645], [5.784, 3.961, 22.05], [4.314, 7.461, 23.438], [3.018, 2.214, 23.812], [1.543, 5.661, 20.253], [5.46, 9.211, 23.863], [2.994, 4.401, 17.506], [5.097, 9.854, 16.488], [8.313, 3.962, 21.86], [4.309, 5.34, 19.632], [6.9, 5.711, 22.341], [1.649, 2.214, 22.338], [1.69, 2.219, 20.198], [1.437, 6.962, 17.975], [7.215, 4.055, 18.289], [1.651, 9.213, 22.335], [0.621, 7.32, 19.704], [0.212, 2.211, 23.864], [4.981, 0.655, 19.862], [3.114, 1.671, 15.84], [3.019, 9.216, 23.81], [3.017, 5.717, 23.811], [4.314, 0.461, 23.44], [8.276, 0.865, 19.304], [0.73, 3.723, 18.206], [2.638, 4.008, 19.536], [4.259, 2.682, 19.582], [10.048, 8.668, 17.327], [9.576, 6.239, 18.934], [6.704, 0.868, 16.335], [3.064, 7.463, 21.853], [5.742, 9.277, 20.279], [5.458, 5.71, 23.863], [1.561, 9.072, 20.188], [8.268, 5.714, 23.817], [6.658, 2.075, 20.303], [5.838, 3.987, 19.782], [0.534, 3.964, 22.051], [9.832, 10.232, 19.539], [0.535, 7.463, 22.05], [0.212, 9.213, 23.863], [9.564, 7.462, 23.443], [9.281, 2.451, 19.542], [3.339, 0.154, 18.768], [3.208, 10.34, 16.766], [9.845, 8.061, 14.82], [9.281, 4.234, 18.734], [4.312, 3.96, 23.441], [8.314, 0.463, 21.858], [5.641, 2.918, 16.375], [8.27, 2.215, 23.818], [8.315, 7.462, 21.859], [6.962, 4.545, 16.274], [1.145, 0.624, 17.374], [6.901, 2.213, 22.343], [5.749, 1.088, 14.522], [8.623, 0.771, 17.242], [3.673, 6.903, 14.537], [3.063, 0.463, 21.854], [5.786, 0.463, 22.051], [9.566, 0.461, 23.442], [0.535, 0.463, 22.047], [1.649, 5.714, 22.337], [5.489, 7.307, 19.711], [5.46, 2.212, 23.868], [6.902, 9.212, 22.34], [1.185, 0.424, 19.432], [5.788, 7.462, 22.05], [9.564, 3.962, 23.444], [8.269, 9.215, 23.816], [6.104, 7.896, 16.71], [3.061, 3.963, 21.856], [0.211, 5.713, 23.865], [4.631, 2.74, 14.457], [1.57, 3.368, 16.242], [3.076, 6.563, 16.583], [6.676, 9.62, 12.742], [9.089, 2.87, 14.901], [7.92, 2.587, 15.516], [5.427, 5.852, 16.505], [7.902, 8.503, 14.013], [2.988, 4.02, 14.844], [9.897, 6.756, 16.597], [7.819, 6.653, 15.858], [5.869, 7.736, 14.499], [2.269, 7.054, 11.696], [1.24, 10.448, 14.354], [10.149, 10.335, 15.893], [1.123, 5.56, 15.849], [7.459, 9.33, 15.945], [6.935, 7.654, 18.438], [10.299, 2.317, 15.28], [8.894, 10.411, 14.234], [2.437, 8.616, 16.24], [9.076, 3.823, 13.868], [4.695, 7.442, 13.846], [9.128, 4.639, 16.763], [6.72, 5.75, 20.299], [4.377, 7.678, 17.99]]}, "run_times": ["melt and quench of 2 cells with the learned potential PET-MAD, 64 runs (170 atoms): 2,174 to 5,826 s each on 4 vCPUs (AMD EPYC, Intel Xeon).", "r²SCAN relaxation, 128 runs (170 atoms): 224 to 2,794 s each on 16 vCPUs (AMD EPYC, Intel Xeon).", "HSE06 single point, 4 runs (170 atoms): 547 to 1,471 s each on 16 vCPUs (AMD EPYC, Intel Xeon)."]}